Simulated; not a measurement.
{"formula": "AuInSe2", "space_group": "I-42m", "property": "lattice thermal conductivity", "of": {"temperature_K": 300}, "method": {"name": "the phonons' Boltzmann equation with three-phonon, four-phonon and isotope scattering, and wave-like tunnelling between branches, on forces from r²SCAN+rVV10", "program": "The DFT code, phono3py 4.13 and FourPhonon 1.3, with our own scripts for the force constants", "known_error": "In our test of r²SCAN near 300 K on 44 crystals that are bonded in three dimensions, it lay typically 13% above single crystals' measured values and 50% above polycrystals', and one in ten was off by a factor of 2."}, "notes": ["The crystal is taken as perfectly ordered, and any mixing of its elements on one kind of site, as in a solid solution, would usually lower the conductivity, and greatly if their masses differ widely.", "The conductivity is a mean over directions, for the perfect lattice as it is at 0 K, whether or not that survives to this temperature.", "The force constants were fitted to the forces in 140 randomly displaced supercells, with Born charges found by perturbation theory with r²SCAN.", "The strongest bonds set the cubic forces' share, which says little of a loosely held atom.", "The carriers' medians are weighted by the heat that each mode carries, and that of the free path needn't be the product of the other two. These medians follow whichever modes still carry the heat, so more scattering can raise them.", "The carriers' speed along a direction is only its part that way, and the figures that name no direction are of the mean.", "Branches are counted from the lowest at each wavevector.", "The phonons' mesh has 1,210 wavevectors, and a listed mode's share of the heat is that of all its equivalent wavevectors together. The modes nearest Γ also stand for the longer waves that the mesh misses, so their shares, and those of the lowest frequencies, depend on the mesh.", "Tunnelling between branches is in the conductivity, and is left out of the shares of the heat and of the medians.", "Wavevectors q are in the reciprocal axes of the conventional cell.", "The values leave out spin–orbit coupling.", "The remaining notes are on the crystal's structure and ground state.", "The gap in r²SCAN+rVV10 is typically 20 to 30% too narrow, by our tests.", "With spin–orbit coupling a gap in r²SCAN+rVV10 is usually too narrow, so it needn't be nearer the real one than the gap without."], "caution": "Some of these results are doubtful; see the notes after them.", "values": {"conductivity_W_per_m_K": 2.3, "conductivity_by_axis_W_per_m_K": {"a": 3.0, "b": 3.0, "c": 0.95}, "isotopically_pure_conductivity_W_per_m_K": 2.3, "conductivity_in_100_nm_grains_W_per_m_K": 1.7, "conductivity_by_axis_within_one_100_nm_grain_W_per_m_K": {"a": 2.3, "b": 2.3, "c": 0.57}, "frequency_below_which_heat_is_carried_in_100_nm_grains_cm-1": {"50%": 27, "90%": 64}, "percent_of_heat_by_the_lowest_three_branches_in_100_nm_grains": 63, "lattice_thermal_diffusivity_mm2_per_s": 1.6, "isochoric_heat_capacity_MJ_per_m3_K": 1.44, "heat_carriers": {"median_free_path_nm": 27, "median_speed_km_per_s": 1.7, "median_lifetime_ps": 15, "percent_of_heat_capacity_that_carries_half_the_heat": 2.0}, "heat_carriers_along_the_best_direction": {"median_speed_km_per_s": 1.3, "median_lifetime_ps": 13, "percent_of_heat_capacity_that_carries_half_the_heat": 1.5}, "heat_carriers_along_the_worst_direction": {"median_speed_km_per_s": 1.1, "median_lifetime_ps": 36, "percent_of_heat_capacity_that_carries_half_the_heat": 0.18}, "frequency_below_which_heat_is_carried_cm-1": {"50%": 24, "90%": 55}, "percent_of_heat_by_frequency_cm-1": {"0 to 20": 40, "20 to 30": 23, "30 to 40": 11, "40 to 50": 13, "50 to 60": 4, "60 to 70": 4, "70 to 80": 2, "over 80": 3}, "percent_of_heat_by_branch": {"1": 29, "2": 26, "3": 17, "4": 5, "5": 6, "6": 5, "7 to 24": 13}, "modes_that_carry_the_most_heat": [{"branch": 1, "at": "q = (2/11, 1/11, 2/5)", "equivalent_wavevectors": 16, "frequency_cm-1": 14, "speed_km_per_s": 2.5, "lifetime_ps": 26, "percent_of_heat": 2.1}, {"branch": 2, "at": "q = (1/11, 0, 1/5)", "equivalent_wavevectors": 8, "frequency_cm-1": 13, "speed_km_per_s": 2.2, "lifetime_ps": 48, "percent_of_heat": 2.1}, {"branch": 3, "at": "q = (1/11, 0, 1/5)", "equivalent_wavevectors": 8, "frequency_cm-1": 15, "speed_km_per_s": 1.9, "lifetime_ps": 54, "percent_of_heat": 1.9}, {"branch": 2, "at": "q = (2/11, 1/11, 0)", "equivalent_wavevectors": 8, "frequency_cm-1": 13, "speed_km_per_s": 3.0, "lifetime_ps": 28, "percent_of_heat": 1.9}, {"branch": 3, "at": "q = (1/11, 0, 0)", "equivalent_wavevectors": 4, "frequency_cm-1": 13, "speed_km_per_s": 2.3, "lifetime_ps": 58, "percent_of_heat": 1.7}, {"branch": 1, "at": "q = (2/11, 1/11, 1/5)", "equivalent_wavevectors": 16, "frequency_cm-1": 13, "speed_km_per_s": 1.9, "lifetime_ps": 31, "percent_of_heat": 1.6}, {"branch": 2, "at": "q = (1/11, 1/11, 1/5)", "equivalent_wavevectors": 8, "frequency_cm-1": 12, "speed_km_per_s": 1.7, "lifetime_ps": 66, "percent_of_heat": 1.6}, {"branch": 1, "at": "q = (2/11, 1/11, 3/5)", "equivalent_wavevectors": 16, "frequency_cm-1": 15, "speed_km_per_s": 2.4, "lifetime_ps": 21, "percent_of_heat": 1.6}], "heat_capacity_weighted_anharmonic_linewidth_percent_of_frequency": 2.6, "cubic_forces_at_classical_thermal_displacements_percent_of_harmonic": 21, "four_phonon_percent_of_heat_carrying_phonons_scattering": 13, "tunnelling_percent_of_conductivity": 6}, "structure": {"cell": {"a": 5.805, "c": 13.158}, "sites": [["Au", "4e", 0, 0, 0.1083], ["In", "4d", 0, 0.5, 0.25], ["Se", "8i", 0.2061, 0.2061, 0.3745]], "relaxed_in": "r²SCAN+rVV10", "starting_structure": "a calculated one from the Open Quantum Materials Database"}, "ground_state": {"method": "r²SCAN+rVV10", "program": "dft", "energy_above_hull_meV_per_atom": 16, "magnetic_order": "none"}, "notes_on_the_results": {"notes": ["The conductivity would be 16% higher without four-phonon scattering, and 2% lower in the relaxation-time approximation.", "Our own correction for the longest sound waves, which phono3py's mesh samples poorly, gives 7% of the conductivity.", "The grains' walls are taken to scatter every phonon. The conductivity in grains includes 0.13 W/(m K) of tunnelling, which was calculated again with the walls' scattering added to the modes' widths. The values by axis within one grain include tunnelling.", "Tunnelling isn't calculated again for the mean values without four-phonon scattering and with one isotope of each element, but is held at 0.13 W/(m K).", "By the fitted force constants, the lowest optical mode at Γ is 38 cm⁻¹, moving the atoms mostly perpendicular to c, with 56% of its kinetic energy on Au, 32% on Se and 12% on In; and the lowest mode of the waves that double the cell, at the zone-boundary point q = (0, 0, 1), is 11 cm⁻¹, moving the atoms mostly perpendicular to c, with 43% of its kinetic energy on Au, 33% on Se and 24% on In. Under 40 cm⁻¹ the fit can be off by tens of cm⁻¹, and can hide a weak instability. A mode can be low because its atoms are heavy, so these shares needn't show which atom is held most loosely.", "A separate calculation of its harmonic spectrum, by frozen waves, found no imaginary mode at its own wavevectors."]}, "run_times": {"this_property": ["Drawing of randomly displaced supercells: 1 s on 4 vCPUs (AMD EPYC).", "r²SCAN+rVV10 single point, 136 runs: from 7 s (24 atoms, 12 k-points) to 23 s (40 atoms, 12 k-points) on 16 vCPUs, summing to 32 min.", "r²SCAN+rVV10 single point, 8 runs (24 atoms, 9 k-points): 19 to 22 s each on 4 vCPUs (AMD EPYC), summing to 2.8 min.", "r²SCAN DFPT permittivity and Born charges with their ground state (8 atoms, 75 k-points, further k-points of its own for the field's response): 35 s on 16 vCPUs (AMD EPYC).", "phono3py and FourPhonon, phonon Boltzmann transport with three-phonon scattering and randomly sampled four-phonon processes, after a fit of force constants to given forces (8 atoms, 1,210 three-phonon q-points): 2.7 min on 16 vCPUs (Intel Xeon).", "Together these used 9.5 vCPU-hours."]}}